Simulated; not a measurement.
{"formula": "AgCuPO4", "space_group": "P2_1/c", "property": "magnetic ground state among collinear orders", "method": {"name": "r²SCAN", "program": "dft", "known_error": "On insulators without a U in our tests, it told rightly whether a magnet has a net moment or is an antiferromagnet in 124 of 135, missed measured ordered moments by 0.4 μB on average, and gave an order to 9 of 22 that really have none. Its competing phases and elements may have used one too. Put on one zero, their energies agreed within 0.13 meV per atom in nine of ten, but about one magnetic run in fifty ended in another state."}, "notes": ["The moments are spins alone, and a site's is that within a sphere whose radius is about 0.4 of its atom's shortest bond.", "A label such as O2 counts that element's sites, in the structure's order.", "r²SCAN binds monovalent Cu in oxides too weakly against divalent Cu and the metal, by about 0.1 eV for each Cu atom in our test against measurement. So it makes Cu₂O unstable against CuO and Cu, though the real one is stable."], "caution": "Some of these results are doubtful; see the notes after them.", "values": {"magnetic_order": "antiferromagnetic", "kind_of_order_is_decided_in_this_method": true, "net_moment_μB_per_formula_unit": 0.0, "site_moments_μB": {"Cu": [0.69, -0.69], "O2": [0.05, -0.05], "O3": [0.05, -0.05]}, "list_of_orders": [{"order": "the ground state's order (spins opposed in all of the Cu–Cu pairs at 3.01 Å, all at 3.47 Å and all at 6.59 Å)", "energy_meV_per_magnetic_atom": -12.0}, {"order": "spins opposed in all of the Cu–Cu pairs at 3.01 Å, all at 3.47 Å and none at 6.59 Å", "energy_meV_per_magnetic_atom": -11.9}, {"order": "spins opposed in all of the Cu–Cu pairs at 3.01 Å, none at 3.47 Å and all at 6.59 Å", "energy_meV_per_magnetic_atom": -10.5}, {"order": "spins opposed in all of the Cu–Cu pairs at 3.01 Å, none at 3.47 Å and none at 6.59 Å", "energy_meV_per_magnetic_atom": -10.4}, {"order": "parallel spins", "energy_meV_per_magnetic_atom": 0}]}, "structure": {"cell": {"a": 7.865, "b": 5.594, "c": 7.535, "beta": 98.68}, "sites": [["Ag", "4e", 0.0688, 0.1195, 0.3071], ["Cu", "4e", 0.4076, 0.1203, 0.6384], ["P", "4e", 0.2754, 0.6172, 0.4912], ["O", "4e", 0.1053, 0.7473, 0.4892], ["O", "4e", 0.2723, 0.0143, 0.8123], ["O", "4e", 0.3109, 0.0592, 0.1519], ["O", "4e", 0.4274, 0.6965, 0.0192]], "relaxed_in": "r²SCAN", "starting_structure": "a measured one from the Crystallography Open Database"}, "ground_state": {"method": "r²SCAN", "program": "dft", "energy_above_hull_meV_per_atom": 3}, "notes_on_the_results": {"notes": ["By their coarse meshes of k-points, the list's energies can be several meV off.", "Spins are opposed in all of the Cu–Cu pairs at 3.03 Å and in all at 3.47 Å. The spins form alternating (001) layers, 1.7 to 2.1 Å apart.", "This is the lowest state found from 15 collinear starts. The list's distances and energies, per Cu, are from rougher runs with fewer k-points, on the structure relaxed from parallel spins. With the two compared states relaxed and with the full k-points, this state lies 13.0 meV per Cu below parallel spins. The list leaves out further states, from −8.5 up.", "Without a U, the gap in r²SCAN of a compound with moments on an open d shell can be several times too narrow."]}}